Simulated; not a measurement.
{"material": "amorphous Ta₇₄Si₁₈Ge₈ oxide", "nominal_atomic_percent": {"Ge": 2.37, "O": 70.33, "Si": 5.34, "Ta": 21.96}, "how_its_cells_were_made": "The learned potential PET-MAD-S 1.6 cooled 6 melts of about 100 atoms (starting temperature 4100 to 4500 K) at 90 to 98 K/ps, with its pressure corrected to DFT's, to 45% of their starting temperature, and then to 300 K in a few ps. VASP, in r²SCAN+rVV10 without spin, then relaxed each glass's atoms and volume at 0 K. Springs kept the hot anions from pairing. So fast a quench leaves more disorder than a real glass has, and the composition may really crystallise or unmix.", "cells": 6, "density": {"method": "The volume that VASP's r²SCAN+rVV10 gave after the learned potential's quench.", "known_error": "It was 4% from the measured density (root mean square) in 45 oxide glasses and dense films.", "g_per_cm3": 6.25}, "thermal_conductivity": {"method": "Calculated by the harmonic theory of Allen and Feldman, in r²SCAN+rVV10 without spin, by our plane-wave PAW DFT code. That relaxed each cell's atoms again at its volume, to 0.003 eV/Å, and found its force constants by perturbation theory, at 500 eV and Γ. They were interpolated to 4×4×4 wavevectors, with the long-ranged forces of the Born charges. A mode's diffusivity sums its couplings to the others by the heat flux, and we gave that sum's delta function a Gaussian's standard deviation of 1.1 to 1.2 meV, which is four spacings of the lower half of the modes. The modes have Bose–Einstein statistics, and the structure is frozen at every temperature. Anharmonicity, the long free paths of sound waves, any electrons' heat and a film's interfaces are left out.", "known_error": "It usually reads low, and it failed its check on films. For about 55 bulk oxide glasses at room temperature, it gave a median 0.8 of the measured value, and 0.65 to 1.1 for eight in ten. About a quarter of those were measured as diffusivities, which we multiplied by our own heat capacities. For 19 oxide and nitride films the median was 0.8 too, but that range was 0.5 to 1.6, and it predicted the changes between one laboratory's films no better than assuming none. In–Zn and In–Ga–Zn oxides read 0.45 to 0.75, and no oxide of Hf or Zr could be checked. Other temperatures are nearly unchecked, and the cold values can be much lower still, as Si₃N₄'s was at 100 K.", "numerical_tests": "In tests on three to fourteen oxide cells each, other k-points, a higher cutoff or HSE06 moved the value at 300 K by under 2%. Twice the atoms moved Al₂O₃'s by 2%, and SiO₂'s by −1 ± 8%. VASP's force constants, with our own sum, agreed within 3% in two cells.", "cautions": ["Some of these results are doubtful; see the notes after them."], "at_300_k_w_per_m_k": 0.616, "its_standard_error_over_the_cells": 0.02, "by_cell_at_300_k_w_per_m_k": {"1": 0.554, "2": 0.695, "3": 0.6, "4": 0.616, "5": 0.607, "6": 0.628}, "thermal_diffusivity_at_300_k_mm2_per_s": 0.302, "by_temperature_w_per_m_k": {"100 K": 0.335, "150 K": 0.442, "200 K": 0.517, "250 K": 0.573, "300 K": 0.616, "400 K": 0.675, "500 K": 0.711, "600 K": 0.734}, "notes_on_the_results": {"cautions": ["In cells 4 and 5, some interpolated modes away from Γ are imaginary, and are left out."]}}, "minimum_thermal_conductivity": {"method": "Cahill and Pohl's formula, for comparison, with the speeds of sound from Voigt's averages of VASP's r²SCAN+rVV10 elastic constants. For those a learned potential proposed how the ions follow a strain.", "known_error": "For about 75 oxides and nitrides, the value at 300 K was a median 1.0 times the measured one, and 0.7 to 1.6 for eight in ten. Such cells' Young's moduli average about a fifth under the measured ones, so the speeds are probably a tenth low.", "longitudinal_and_transverse_speeds_km_per_s": [4.05, 2.33], "at_300_k_w_per_m_k": 0.76, "at_high_temperature_w_per_m_k": 0.82}, "thermodynamics": {"method": "Our harmonic sums over the same r²SCAN+rVV10 modes of our DFT code, at constant volume.", "known_error": "They weren't checked against measurements. They leave out anharmonicity, expansion, the glass transition and the configurational entropy.", "heat_capacity_j_per_g_k": {"100 K": 0.138, "150 K": 0.204, "200 K": 0.255, "250 K": 0.295, "300 K": 0.326, "400 K": 0.369, "500 K": 0.395, "600 K": 0.412}, "vibrational_entropy_at_300_k_j_per_k_and_mole_of_atoms": 19.2, "zero_point_energy_mev_per_atom": 77.8}, "vibrations": {"method": "Our sums over the same harmonic r²SCAN+rVV10 modes and Allen–Feldman diffusivities of our DFT code, with the cells pooled. A participation ratio is 1 where all atoms share a mode's energy equally.", "known_error": "They weren't checked against measurements. In four cells of various glasses, VASP's wavenumbers agreed within about 5 cm⁻¹ (root mean square). So small a cell describes the lowest band poorly, and overstates a localised mode's participation ratio.", "columns": ["per cent of the modes", "their mean diffusivity in mm²/s", "per cent of the conductivity at 300 K", "their mean participation ratio at Γ", "per cent of the infrared intensity at Γ, by the Born charges of every cell"], "by_wavenumber_per_cm": {"0 to 100": [10.3, 0.547, 25.9, 0.26, 0.5], "100 to 200": [16.5, 0.345, 25.4, 0.36, 3.3], "200 to 300": [15.7, 0.288, 18.8, 0.4, 9.1], "300 to 400": [13.6, 0.252, 12.8, 0.35, 11.1], "400 to 500": [10.9, 0.155, 5.5, 0.23, 8.4], "500 to 600": [7.7, 0.127, 2.7, 0.16, 11.2], "600 to 700": [6.9, 0.197, 2.9, 0.16, 20.8], "700 to 800": [5.3, 0.272, 2.5, 0.18, 14.7], "800 to 900": [4.4, 0.325, 2.0, 0.2, 9.4], "900 to 1000": [4.6, 0.236, 1.1, 0.15, 5.8], "1000 to 1100": [3.5, 0.15, 0.4, 0.11, 4.7], "1100 to 1200": [0.6, 0.069, 0.0, 0.04, 0.8], "1200 to 1300": [0.1, 0.07, 0.0, 0.02, 0.2]}}, "dielectric_response": {"method": "Perturbation theory in r²SCAN+rVV10 by our DFT code, on a shifted 2×2×2 mesh, with the ions' part from the harmonic modes at Γ. One soft mode can dominate that part in a cell, so these are medians over every cell.", "known_error": "These weren't themselves checked against measurements. In 356 oxide cells both constants were a median 2% above those of a method in VASP, whose static constant erred by about 25% against measured oxides. That one was 1.6 to 1.8 times too high for five of nine films with much La or Zr, and only 0.4 to 0.6 of the four highest measured constants, those of Nb₂O₅, SrTa₂O₆, LaLuO₃ and a bismuth borate.", "electronic_dielectric_constant": 3.66, "static_dielectric_constant": 13.1, "mean_born_charges_e": {"Ge": 3.88, "O": -2.29, "Si": 3.92, "Ta": 5.96}}, "run_times": ["r²SCAN+rVV10 relaxation, perturbation theory with a field and Allen–Feldman sums in our DFT code, 6 runs (98 to 101 atoms): 574 to 652 s each on 16 vCPUs (AMD EPYC)."]}